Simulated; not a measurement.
{"formula": "CsAs2Se4", "space_group": "P-1", "property": "spin–orbit splittings at the band edges", "method": {"name": "r²SCAN with spin–orbit coupling", "program": "dft", "known_error": "In our tests on 11 semiconductors with no atom heavier than tellurium, r²SCAN's split-off energies were typically 5% under the measured ones (in Carrier and Wei, arXiv:cond-mat/0403409), while its gaps are usually too narrow, and its spin splittings have had only one test against measurement (Sakano et al., arXiv:1205.3005)."}, "notes": ["The bands, and so the gap, were made self-consistent with spin–orbit coupling, with no atom moved.", "The crystal has an inversion, which with time reversal keeps every level twofold, so no band's spins are split.", "Coordinates of k are in the reciprocal axes of the conventional cell.", "The remaining notes are on the crystal's structure and ground state.", "The gap in r²SCAN+rVV10 is typically 20 to 30% too narrow, by our tests."], "values": {"r²SCAN_gap_without_the_coupling_eV": 1.45, "r²SCAN_gap_with_the_coupling_eV": 1.44, "valence_top_at": "zone-boundary point k = (0, 0, 0.5)", "conduction_bottom_at": "near k = (0.34, −0.47, 0.39)", "valence_spin_splitting_meV": 0, "valence_spin_splitting_coefficient_α_eV_Å": 0, "conduction_spin_splitting_meV": 0, "conduction_spin_splitting_coefficient_α_eV_Å": 0}, "structure": {"cell": {"a": 6.628, "b": 6.544, "c": 9.739, "alpha": 88.89, "beta": 99.5, "gamma": 104.27}, "sites": [["Cs", "2i", 0.1666, 0.3277, 0.4334], ["As", "2i", 0.1843, 0.3552, 0.9515], ["As", "2i", 0.4011, 0.9002, 0.1728], ["Se", "2i", 0.0673, 0.8183, 0.2555], ["Se", "2i", 0.1581, 0.707, 0.9046], ["Se", "2i", 0.4154, 0.9103, 0.5918], ["Se", "2i", 0.479, 0.4178, 0.7894]], "relaxed_in": "r²SCAN+rVV10", "starting_structure": "a guess, made by putting other elements into another crystal's structure, and relaxing or resizing it with learned potentials"}, "ground_state": {"method": "r²SCAN+rVV10", "program": "dft", "energy_above_hull_meV_per_atom": 6, "magnetic_order": "none"}, "notes_on_the_results": {"notes": ["Without the coupling, neither edge is a threefold level that lies clear of the other bands, so no split-off energy is given."]}, "run_times": {"this_property": ["r²SCAN single point (14 atoms, 24 k-points): 14 s on 4 vCPUs (Intel Xeon).", "r²SCAN single point (14 atoms, 120 k-points): 20 s on 16 vCPUs (Intel Xeon).", "r²SCAN single point with band energies, 3 runs (14 atoms, 24 k-points): from 8 s (bands at 30 k-points) to 42 s (bands at 115 k-points) on 16 vCPUs (Intel Xeon), summing to 77 s.", "r²SCAN+SOC single point with band energies (14 atoms, 24 k-points, with a search for the band edges over many further k-points): 46 s on 16 vCPUs (Intel Xeon).", "Together these used 39 vCPU-minutes."]}}